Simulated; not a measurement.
{"formula": "SrCdInGa2", "space_group": "I-4m2", "property": "electric field gradients and quadrupole couplings", "method": {"name": "r²SCAN", "program": "dft", "known_error": "In our tests on 74 crystals, 83 quadrupole couplings of various elements lay typically 10% from the measured ones, and within 25% four times in five, though small ones can be far off."}, "notes": ["The gradients are for atoms at rest. Vzz is the tensor's principal value of largest size. A coupling is the size of eQVzz/h, for the isotope's tabulated quadrupole moment Q (Stone, IAEA, INDC(NDS)-0833, 2021).", "Spin–orbit coupling is left out, which can move the gradients at and beside In. In our tests it moved some heavy elements' by next to nothing, and Bi's in Bi₂Se₃ by over half."], "caution": "Some of these results are doubtful; see the notes after them.", "values": {"sites": {"Sr": {"Vzz_1e21_V_per_m2": 2.24, "asymmetry": 0.0, "isotope": "87Sr", "quadrupole_coupling_size_MHz": 16.5, "highest_NQR_line_MHz": 2.75}, "Cd": {"Vzz_1e21_V_per_m2": -7.05, "asymmetry": 0.0}, "In": {"Vzz_1e21_V_per_m2": -8.56, "asymmetry": 0.0, "isotope": "115In", "quadrupole_coupling_size_MHz": 160, "highest_NQR_line_MHz": 26.6}, "Ga": {"Vzz_1e21_V_per_m2": -1.8, "asymmetry": 0.69, "Vzz_axis": "along c (towards a neighbouring Ga)", "isotope": "69Ga", "quadrupole_coupling_size_MHz": 7.45, "highest_NQR_line_MHz": 4.01}}}, "structure": {"cell": {"a": 4.531, "c": 11.57}, "sites": [["Sr", "2a", 0, 0, 0], ["Cd", "2c", 0, 0.5, 0.25], ["In", "2d", 0, 0.5, 0.75], ["Ga", "4e", 0, 0, 0.3926]], "relaxed_in": "r²SCAN", "starting_structure": "a calculated one from the Alexandria database"}, "ground_state": {"method": "r²SCAN", "program": "dft", "energy_above_hull_meV_per_atom": 0, "magnetic_order": "none"}, "notes_on_the_results": {"notes": ["By Löwdin's projections, Ga's p orbital along the axis of Vzz holds 0.81 electrons, and the two across it 0.87 each on average. These counts move charge from anions to cations, so they compare only between sites with like neighbours, and to about 0.03 electron. In our tests an imbalance of under 0.2 electron followed the gradient poorly.", "At Sr, Cd and In, a coarser mesh of k-points may change the gradient by up to a quarter, or by 0.04 × 10²¹ V/m² where it is small."]}, "run_times": {"this_property": ["r²SCAN single point with electric field gradients (5 atoms, 3,888 k-points): 29 s on 16 vCPUs (Intel Xeon).", "r²SCAN single point with electric field gradients (5 atoms, 1,600 k-points): 39 s on 4 vCPUs (Intel Xeon).", "r²SCAN single point (5 atoms, 864 k-points): 27 s on 4 vCPUs (Intel Xeon).", "Together these used 12 vCPU-minutes."]}}